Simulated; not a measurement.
{"formula": "Sr2GeSe2S2", "space_group": "P2_1/m", "property": "large polarons", "method": {"name": "r²SCAN+rVV10, by Fröhlich's model and Feynman's solution of it, from the band masses, the Born charges and the vibrations at Γ, with the response to a field in r²SCAN", "program": "dft", "known_error": "In our tests on six simple semiconductors and halides, the electrons' coupling lay within 20% of the value that follows from measurements in five (listed by Devreese, arXiv:cond-mat/0004497) and was half of it in CuCl (whose measured phonon we took from memory), and holes, edges of d or f bands and compounds of Pb, Bi or Po weren't tested."}, "notes": ["Spin–orbit coupling is left out. Where an edge is made of the levels of Se, other than s levels, it can change that carrier's mass severalfold, and the other values change with the mass.", "Masses are in electron masses, at the polar phonons' energy from each band edge, and α is the Fröhlich coupling. The model leaves out short-range forces, which can trap a carrier whatever its α.", "Here k is in the reciprocal vectors of the cell that is given.", "The remaining notes are on the crystal's structure and ground state.", "The gap in r²SCAN+rVV10 is typically 20 to 30% too narrow, by our tests."], "caution": "Some of these results are doubtful; see the notes after them.", "structure": {"cell": {"a": 6.89, "b": 6.706, "c": 8.326, "beta": 107.73}, "sites": [["Sr", "2e", 0.2238, 0.25, 0.0563], ["Sr", "2e", 0.238, 0.25, 0.558], ["Ge", "2e", 0.7744, 0.25, 0.196], ["Se", "2e", 0.5908, 0.25, 0.3908], ["Se", "2e", 0.5983, 0.25, 0.9079], ["S", "4f", 0.0096, 0.0029, 0.7471]], "relaxed_in": "r²SCAN+rVV10", "starting_structure": "a guess, made by putting other elements into another crystal's structure, and relaxing or resizing it with learned potentials"}, "values": {"electron_frohlich_coupling": null, "electron_polaron_binding_meV": null, "electron_polaron_mass_m_e": null, "hole_frohlich_coupling": null, "hole_polaron_binding_meV": null, "hole_polaron_mass_m_e": null, "mean_longitudinal_polar_phonon_meV": null}, "ground_state": {"method": "r²SCAN+rVV10", "program": "dft", "energy_above_hull_meV_per_atom": 0, "magnetic_order": "none"}, "notes_on_the_results": {"notes": ["A polar vibration is so soft that the coupling depends on small errors in the forces. The lowest polar one lies at 15 cm⁻¹, and its kinetic energy is 55% Se and 37% Sr. Adding (2.5 meV)² to the square of each vibration's energy changes the coupling by more than our limit of 8%.", "ε∞ is 5.13 and ε₀ is too large to be sure of, and 1/ε∞ − 1/ε₀, as a mean over directions, is 0.159. The longitudinal polar modes that screen most lie between 3 and 40 meV. One mean stands for them only roughly. Of all this, only ε∞ counts as a value.", "Electrons, at the zone-boundary point k = (0.5, 0, 0): the conductivity mass is 0.78, and α uses ⟨√m⟩² = 1.1. Summed over the polar modes, α is 5.92, and with a mean phonon of 13 meV the length √(ħ/2mω) is 16.9 Å. The polaron is bound by 83.9 meV, and its mass is 46. With the band's anisotropy, the coupling is taken to add to the polaron's mass as α = 8.90 would in a round band. By direction and band, the masses run from about 0.31 to 6.9 or more, so one mass stands for them only roughly. The polaron's binding and mass are unsure, since so strongly coupled a carrier may well trap itself and hop, which a large polaron's model doesn't describe. None of these numbers for the electrons counts as a value, since they rest on that soft vibration, and since in r²SCAN+rVV10 another valley at Γ, or a flat stretch of the band, lies within 0.05 eV of their edge, and the model leaves that out.", "Holes, at Γ: the conductivity mass is 0.57, and α uses ⟨√m⟩² = 0.69. Summed over the polar modes, α is 4.59, and with a mean phonon of 13 meV the length √(ħ/2mω) is 20.7 Å. The polaron is bound by 63.3 meV, and its mass is 4.8. With the band's anisotropy, the coupling is taken to add to the polaron's mass as α = 6.31 would in a round band. By direction and band, the masses run from about 0.27 to 1.4 or more, so one mass stands for them only roughly. The polaron's mass is unsure, since at so strong a coupling it rises steeply with any error in α, and the carrier may trap itself. None of these numbers for the holes counts as a value, since they rest on that soft vibration.", "The lowest vibration at Γ, at 15 cm⁻¹, is too near zero to tell whether the crystal would distort."]}, "run_times": {"this_property": ["r²SCAN+rVV10 finite-difference Γ-point phonons with their ground state (14 atoms, 40 k-points): 2.4 min on 16 vCPUs (Intel Xeon).", "r²SCAN DFPT permittivity and Born charges with their ground state (14 atoms, 40 k-points, further k-points of its own for the field's response): 1.8 min on 16 vCPUs (AMD EPYC).", "r²SCAN+rVV10 single point with band energies, 2 runs (14 atoms, 24 k-points, bands at 105 k-points): 23 to 38 s each on 16 vCPUs (Intel Xeon).", "r²SCAN+rVV10 single point with band energies, 2 runs (14 atoms, 24 k-points, bands at 5 k-points): 13 s each on 4 vCPUs (Intel Xeon).", "Together these used 85 vCPU-minutes."]}}